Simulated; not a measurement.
{"formula": "Rb3K(CO3)2", "space_group": "P-3m1", "property": "band gap", "method": {"name": "HSE06, without phonons or spin–orbit coupling, but for the values that name the coupling", "program": "dft", "known_error": "In our tests on crystals other than halides to which it gave 4 to 6 eV, HSE06 missed 14 measured band gaps by 0.4 eV on average, nearly always too narrow, and 28 edges of absorption by as much, either way."}, "structure": {"cell": {"a": 5.92, "c": 7.021}, "sites": [["Rb", "1a", 0, 0, 0], ["Rb", "2d", "1/3", "2/3", 0.2866], ["K", "1b", 0, 0, 0.5], ["C", "2d", "1/3", "2/3", 0.7339], ["O", "6i", 0.2073, 0.7927, 0.7323]], "relaxed_in": "r²SCAN", "starting_structure": "a calculated one from the Alexandria database"}, "values": {"band_gap_eV": 5.14, "gap_type": "direct", "valence_top_at": "Γ", "conduction_bottom_at": "Γ", "least_direct_gap_eV": 5.14, "band_gap_with_spin_orbit_eV": 5.14}, "ground_state": {"method": "r²SCAN", "program": "dft", "energy_above_hull_meV_per_atom": 3, "band_gap_eV": 4.0, "magnetic_order": "none"}, "notes_on_the_results": {"notes": ["Spin–orbit coupling doesn't change the gap in r²SCAN on this structure, and so is taken not to change HSE06's."]}, "run_times": {"this_property": ["HSE06 single point with band energies (12 atoms, 36 k-points, bands at 3 k-points): 15 s on 16 vCPUs (Intel Xeon).", "r²SCAN+SOC single point with band energies (12 atoms, 4×4×4 k-mesh, with a search for the band edges over many further k-points): 9 s on 16 vCPUs (Intel Xeon).", "Together these used 6.4 vCPU-minutes.", "Of these, the runs added for a study of the band edges with spin–orbit coupling (methods run: r²SCAN+SOC) used 2.4 vCPU-minutes.", "A calculation may also rest on runs that weren't added for it."]}}